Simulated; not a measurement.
{"formula": "EuAl2", "space_group": "Fd-3m", "property": "plasma frequency and Fermi velocity", "method": {"name": "r²SCAN", "program": "The DFT code and BoltzTraP2 26.3.1", "known_error": "In our tests on 28 metals, its plasma frequencies missed the measured ones by 13% in the median and were mostly too high, most of all in the magnets Fe and FeSn, at 1.7 and 2.6 times the measured."}, "notes": ["BoltzTraP2 interpolated the bands from 365 irreducible k-points. The sums over the Fermi surface are at 300 K, without spin–orbit coupling, averaged over magnetic domains. The plasma frequency is Drude's, unscreened. All electrons are taken to have one mean free path λ, which isn't calculated. Correlations that make electrons heavier are left out.", "These are the figures of the magnetic order that is given, and can change much with that order.", "The remaining notes are on the crystal's structure and ground state.", "r²SCAN puts Eu's filled 4f levels too high, which narrows the gap of a compound of divalent Eu or closes it, and its volume can be 5% too small.", "r²SCAN can choose the wrong magnetic order in a metal."], "caution": "The crystal's structure or ground state is in some doubt; see the notes after the results.", "values": {"plasma_frequency_eV": 3.45, "rms_fermi_velocity_1e5_m_per_s": 3.65, "resistivity_times_mean_free_path_1e-16_ohm_m2": 16.0}, "structure": {"origin_choice": 2, "cell": {"a": 8.042}, "sites": [["Eu", "8a", 0.125, 0.125, 0.125], ["Al", "16d", 0.5, 0.5, 0.5]], "relaxed_in": "r²SCAN", "starting_structure": "a calculated one from the Materials Project"}, "ground_state": {"method": "r²SCAN", "program": "dft", "energy_above_hull_meV_per_atom": 0, "magnetic_order": "antiferromagnetic"}, "notes_on_the_results": {"notes": ["The remaining notes are on the crystal's structure and ground state.", "Learned potentials relaxed some other structures of this formula and put them higher, and DFT didn't calculate them, so one may still be lower."]}, "run_times": {"this_property": ["r²SCAN single point with band energies, 5 runs (12 atoms, 432 k-points, spin-polarised): from 20 s (bands at 63 k-points) to 41 s (bands at 320 k-points) on 16 vCPUs (AMD EPYC), summing to 2.7 min.", "BoltzTraP2, band interpolation and Boltzmann transport, 3 runs (12 atoms, 40 bands): from 9 s (63 irreducible k-points) to 11 s (365 irreducible k-points) on 4 vCPUs (AMD EPYC), summing to 29 s.", "Together these used 45 vCPU-minutes."]}}